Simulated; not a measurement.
{"material": "amorphous SiO₂/largely crystalline HfO₂ with an oxide layer of 75% Tb and 25% Mg", "family": "dipole layers between amorphous silica and largely crystalline hafnia", "design": {"dopant": "Tb", "codopant": "Mg", "share": 25}, "added_cations_1e14_per_cm2": {"Mg": 1.81, "Tb": 5.44}, "method": "Learned potentials made this structure. NEP89 quenched the two films, and PET-MAD relaxed them, and then, with every mass set to 25 u, melted the middle of the stack at 5000 K, held it at 3200 K for 4.5 ps, cooled it to 1400 K in 9 ps and then to 100 K, and relaxed it. r²SCAN in our DFT code at 500 eV (PAW, Γ point, dipole correction) then relaxed it for up to 12 steps, towards 0.12 eV/Å. Atoms tagged 0 stayed where the potentials put them, and those tagged 2 moved as one body. The undoped stacks' and crystalline oxides' values were calculated beforehand in our DFT code, with the same PAW files. A threshold shift is the vacuum step of a blank, which is the same stack with a layer of HfO₂, less this stack's. The learned potential is poor for open 4f shells, so it melted Y in place of Tb, and only the DFT relaxation tells the two apart. There Tb is trivalent, with its 4f electrons held in the core, so their levels are left out of the gap.", "check_against_measurements": "This method missed its check: for six elements, differences between mean shifts were 0.32 V off, where 0.25 was allowed and predicting no change gives 0.44. That supports a large change's direction, and not its size. The other quantities are unchecked. No measured shift was compared for Tb.", "limits": "There is no silicon channel, gate metal or fixed charge, and the layer was put at the interface by hand. The potentials have no explicit long-range electrostatics. PET-MAD's energies favour large dipoles more than r²SCAN's do, so it probably exaggerates differences between layers. The slab's free faces can set its gap. The melt's height is fixed by an assumed volume for each oxide, which the added thickness mostly repeats.", "note": "This is one small glass. Its step scatters from glass to glass by 0.6 to 1.2 V, depending on the layer, so only the mean of many is a prediction. A state's shares are as our DFT code divides it among the atoms, and another division would give other shares.", "caution": "Some of these results are doubtful; see the notes after them.", "zero_of_the_shifts": "The blank only adds HfO₂ to HfO₂, which should shift nothing, yet its vacuum step lies 0.26 ± 0.05 V from that of the stack with no layer, for an unknown cause. So the zero of these shifts is unsure by about that much, and those from the blank were mostly more negative than the measured ones.", "threshold_shift_of_all_cells_V": {"mean": -0.389, "standard_error": 0.071, "cells": 128, "mean_from_the_stack_with_no_layer": -0.124}, "r2SCAN": {"vacuum_step_hafnia_less_silica_eV": -1.707, "slab_gap_eV": 3.786, "highest_filled_state_shares": {"O": 0.95, "Si": 0.01, "Hf": 0.01, "Tb": 0.03, "Mg": 0.01}, "lowest_empty_state_shares": {"O": 0.47, "Si": 0.0, "Hf": 0.47, "Tb": 0.05, "Mg": 0.01}, "threshold_shift_V": 0.418, "largest_force_left_eV_per_angstrom": 0.504, "dopants": {"Mg": {"effective_coordination_number": 4.48, "oxygen_bond_angstrom": 2.07, "share_of_its_oxygens_on_Si": 0.3, "share_of_its_oxygens_on_Hf": 0.7}, "Tb": {"effective_coordination_number": 5.58, "oxygen_bond_angstrom": 2.285, "share_of_its_oxygens_on_Si": 0.48, "share_of_its_oxygens_on_Hf": 0.58}}, "Si_O_Si_bridges": 40, "oxygens_on_one_Si": 16, "O_O_bonds": 0}, "structure_from_the_learned_potentials": {"cell_angstrom": [10.5, 10.5, 29.0], "elements": "O O O Si O Si Si Si Si O O O Si O O Si O O Si O Si O O Si O Si O Si O Si O O O O O Si O O Si O Si O O O O O O Si O O O O O O O Si O Si Si Si Si O Si O O O O O Si O O O O Hf O Hf Hf O O O O O O O O O Hf Hf O O O Hf O Hf O O O O Hf O Hf O O O Hf O Hf Hf O O O O Hf Hf Hf O Hf Hf O Hf O O O Hf Hf Hf O O O Hf O Hf O O O O O O O O Hf O O O Tb O O Mg Tb Tb O O O O Tb Tb O O Tb O O Mg O", "tags": "1010011110010111110000110000100011111101010100100001000111101011010101002212212212222111212111222221221121112122122111121111221212211121211112221111111111111111111", "positions_angstrom": [[2.837, 5.126, 10.373], [8.64, 5.703, 7.642], [1.89, 9.717, 9.242], [5.654, 4.928, 6.832], [6.681, 10.021, 8.941], [5.369, 0.412, 8.816], [4.616, 6.232, 16.058], [8.268, 9.464, 13.581], [1.608, 4.794, 9.389], [6.353, 4.644, 8.278], [8.553, 8.902, 7.523], [9.959, 1.79, 11.422], [1.719, 0.686, 8.623], [5.928, 3.869, 11.094], [6.999, 6.085, 11.67], [8.65, 0.877, 11.136], [4.313, 9.729, 8.462], [4.807, 2.262, 12.519], [2.967, 1.622, 6.053], [2.766, 3.223, 5.742], [8.082, 9.222, 9.021], [2.188, 3.916, 8.111], [7.964, 7.892, 9.948], [0.878, 2.522, 11.045], [8.873, 7.211, 5.494], [7.969, 4.474, 8.488], [9.904, 9.843, 5.482], [2.728, 4.519, 6.696], [8.825, 7.528, 16.406], [0.227, 0.651, 6.023], [0.451, 7.987, 6.864], [4.494, 1.259, 5.56], [8.288, 4.457, 10.056], [8.961, 10.32, 9.918], [3.548, 8.264, 10.578], [3.168, 8.753, 9.094], [1.58, 1.624, 9.896], [5.928, 8.455, 11.538], [8.563, 2.838, 6.1], [3.542, 7.481, 16.144], [8.208, 5.837, 6.071], [7.322, 1.808, 10.922], [2.876, 1.287, 7.648], [2.775, 2.659, 15.396], [8.455, 3.114, 7.714], [5.592, 3.574, 5.966], [7.064, 6.478, 18.134], [9.53, 8.482, 6.31], [0.432, 0.506, 7.639], [6.58, 5.996, 6.024], [1.726, 0.815, 5.361], [8.186, 0.124, 12.48], [4.114, 5.325, 6.957], [0.811, 6.047, 8.65], [7.326, 1.817, 5.685], [7.296, 7.643, 11.406], [1.916, 2.677, 12.289], [1.371, 3.164, 16.088], [4.364, 8.189, 12.005], [1.43, 6.865, 7.398], [5.76, 2.187, 11.222], [1.761, 5.754, 6.247], [7.45, 4.531, 11.454], [0.553, 3.933, 10.285], [8.563, 4.352, 5.415], [4.19, 6.691, 12.598], [5.712, 1.647, 7.799], [4.056, 9.388, 13.079], [5.797, 2.002, 6.228], [4.593, 5.605, 17.604], [2.737, 7.598, 8.028], [9.898, 2.016, 5.719], [8.118, 2.92, 21.825], [9.592, 9.919, 23.21], [4.075, 9.89, 17.634], [9.594, 2.919, 23.21], [1.755, 8.169, 22.107], [6.684, 8.194, 19.942], [0.388, 4.667, 23.578], [2.868, 6.419, 21.822], [6.775, 4.531, 19.815], [5.589, 6.421, 21.628], [8.447, 1.17, 23.638], [3.196, 4.669, 23.636], [8.116, 6.422, 21.826], [4.15, 4.612, 19.829], [2.652, 8.379, 17.854], [4.813, 2.927, 16.043], [0.387, 8.17, 23.58], [6.996, 9.226, 14.538], [5.588, 9.919, 21.629], [5.262, 9.792, 19.39], [6.488, 2.747, 17.671], [7.991, 8.342, 18.04], [0.341, 2.918, 21.622], [5.636, 1.169, 23.585], [2.87, 2.919, 21.822], [8.447, 8.171, 23.639], [4.342, 2.918, 23.212], [4.304, 1.086, 19.688], [7.005, 1.17, 22.114], [3.194, 1.17, 23.635], [0.036, 2.688, 15.358], [4.23, 7.955, 19.264], [7.007, 4.67, 22.112], [9.415, 8.284, 19.401], [7.842, 4.585, 17.768], [0.165, 9.952, 19.46], [0.339, 9.918, 21.623], [3.924, 2.867, 17.844], [0.339, 6.42, 21.623], [8.448, 4.672, 23.638], [0.141, 6.323, 16.288], [7.003, 8.171, 22.115], [1.757, 4.667, 22.107], [1.502, 10.154, 17.95], [5.324, 2.844, 19.519], [0.209, 2.701, 19.514], [9.295, 10.245, 17.68], [4.339, 9.919, 23.213], [9.063, 2.983, 18.29], [9.445, 1.089, 19.857], [9.699, 5.496, 17.921], [2.756, 4.6, 18.361], [1.756, 1.17, 22.106], [9.592, 6.42, 23.21], [1.317, 4.462, 19.878], [5.636, 4.668, 23.582], [1.497, 1.216, 19.968], [4.34, 6.418, 23.212], [5.591, 2.918, 21.628], [5.511, 6.353, 19.471], [7.726, 4.585, 15.822], [0.981, 8.08, 16.562], [3.194, 8.169, 23.634], [1.528, 8.387, 19.895], [0.387, 1.17, 23.578], [4.556, 4.811, 15.196], [1.404, 2.707, 17.746], [6.747, 9.988, 17.975], [8.009, 1.202, 18.39], [2.867, 9.919, 21.823], [8.116, 9.92, 21.826], [5.635, 8.169, 23.587], [4.801, 9.378, 15.272], [9.662, 9.539, 14.332], [5.886, 7.106, 15.607], [9.166, 3.876, 14.444], [3.876, 4.641, 12.079], [0.474, 10.1, 15.862], [2.445, 10.319, 15.09], [4.988, 1.232, 15.162], [1.595, 4.766, 16.363], [6.797, 1.28, 19.968], [3.154, 1.139, 13.574], [7.794, 6.701, 14.67], [2.025, 6.425, 18.262], [8.126, 4.053, 12.803], [0.269, 6.56, 19.52], [9.875, 5.747, 14.615], [8.278, 8.012, 12.68], [2.848, 1.082, 18.328], [4.949, 1.235, 10.166]]}, "structure_after_r2SCAN": {"cell_angstrom": [10.5, 10.5, 29.0], "elements": "O O O Si O Si Si Si Si O O O Si O O Si O O Si O Si O O Si O Si O Si O Si O O O O O Si O O Si O Si O O O O O O Si O O O O O O O Si O Si Si Si Si O Si O O O O O Si O O O O Hf O Hf Hf O O O O O O O O O Hf Hf O O O Hf O Hf O O O O Hf O Hf O O O Hf O Hf Hf O O O O Hf Hf Hf O Hf Hf O Hf O O O Hf Hf Hf O O O Hf O Hf O O O O O O O O Hf O O O Tb O O Mg Tb Tb O O O O Tb Tb O O Tb O O Mg O", "tags": "1010011110010111110000110000100011111101010100100001000111101011010101002212212212222111212111222221221121112122122111121111221212211121211112221111111111111111111", "positions_angstrom": [[2.768, 5.071, 10.431], [8.64, 5.703, 7.642], [1.907, 9.725, 9.239], [5.654, 4.928, 6.832], [6.681, 10.021, 8.941], [5.358, 0.384, 8.78], [4.789, 5.981, 15.447], [8.351, 9.367, 13.432], [1.591, 4.784, 9.391], [6.353, 4.644, 8.278], [8.553, 8.902, 7.523], [9.917, 1.802, 11.483], [1.719, 0.686, 8.623], [5.8, 3.816, 10.884], [7.012, 5.975, 11.646], [8.628, 0.856, 11.083], [4.321, 9.69, 8.428], [4.928, 2.243, 12.5], [2.967, 1.622, 6.053], [2.766, 3.223, 5.742], [8.082, 9.222, 9.021], [2.188, 3.916, 8.111], [7.988, 7.867, 9.922], [0.851, 2.522, 11.008], [8.873, 7.211, 5.494], [7.969, 4.474, 8.488], [9.904, 9.843, 5.482], [2.728, 4.519, 6.696], [8.913, 7.006, 15.597], [0.227, 0.651, 6.023], [0.451, 7.987, 6.864], [4.494, 1.259, 5.56], [8.299, 4.423, 10.037], [8.99, 10.327, 9.867], [3.446, 8.207, 10.553], [3.161, 8.743, 9.074], [1.552, 1.583, 9.909], [5.846, 8.308, 11.337], [8.563, 2.838, 6.1], [3.681, 7.16, 15.55], [8.208, 5.837, 6.071], [7.329, 1.824, 10.797], [2.876, 1.287, 7.648], [3.055, 2.57, 14.734], [8.455, 3.114, 7.714], [5.592, 3.574, 5.966], [7.194, 5.966, 17.551], [9.53, 8.482, 6.31], [0.432, 0.506, 7.639], [6.58, 5.996, 6.024], [1.726, 0.815, 5.361], [8.046, 0.033, 12.334], [4.114, 5.325, 6.957], [0.811, 6.047, 8.65], [7.326, 1.817, 5.685], [7.236, 7.557, 11.317], [1.942, 2.707, 12.19], [1.574, 2.713, 15.435], [4.324, 8.024, 11.911], [1.43, 6.865, 7.398], [5.758, 2.147, 11.126], [1.761, 5.754, 6.247], [7.299, 4.403, 11.29], [0.481, 3.892, 10.209], [8.563, 4.352, 5.415], [4.188, 6.546, 12.497], [5.712, 1.647, 7.799], [4.111, 9.216, 13.003], [5.797, 2.002, 6.228], [4.7, 5.171, 16.912], [2.737, 7.598, 8.028], [9.898, 2.016, 5.719], [8.11, 2.366, 21.188], [9.584, 9.365, 22.573], [4.104, 9.388, 17.097], [9.585, 2.366, 22.573], [1.746, 7.615, 21.47], [6.67, 7.672, 19.346], [0.379, 4.114, 22.941], [2.859, 5.865, 21.185], [6.845, 4.002, 19.193], [5.58, 5.867, 20.991], [8.438, 0.617, 23.002], [3.187, 4.116, 22.999], [8.108, 5.869, 21.189], [4.203, 4.136, 19.175], [2.654, 7.868, 17.223], [5.204, 2.756, 15.428], [0.379, 7.616, 22.944], [7.331, 9.414, 14.665], [5.579, 9.366, 20.992], [5.292, 9.284, 18.811], [6.601, 2.204, 17.159], [7.994, 7.842, 17.134], [0.333, 2.365, 20.985], [5.627, 0.615, 22.948], [2.861, 2.366, 21.185], [8.439, 7.618, 23.002], [4.333, 2.364, 22.575], [4.29, 0.613, 18.991], [6.996, 0.617, 21.477], [3.186, 0.616, 22.998], [0.251, 2.084, 14.769], [4.246, 7.423, 18.636], [6.998, 4.116, 21.475], [9.397, 7.729, 18.554], [7.898, 4.031, 17.281], [0.136, 9.374, 18.855], [0.33, 9.364, 20.986], [4.112, 2.512, 17.132], [0.331, 5.866, 20.986], [8.44, 4.118, 23.001], [0.191, 5.863, 15.62], [6.994, 7.617, 21.478], [1.748, 4.114, 21.47], [1.518, 9.594, 17.438], [5.33, 2.313, 18.883], [0.318, 2.133, 18.874], [9.305, 9.758, 17.016], [4.33, 9.365, 22.576], [9.163, 2.439, 17.671], [9.469, 0.546, 19.232], [9.724, 4.966, 17.183], [2.834, 4.122, 17.709], [1.747, 0.616, 21.469], [9.584, 5.866, 22.573], [1.367, 3.922, 19.223], [5.628, 4.115, 22.946], [1.527, 0.661, 19.348], [4.331, 5.864, 22.576], [5.582, 2.365, 20.991], [5.567, 5.885, 18.833], [7.404, 3.856, 15.346], [1.075, 7.638, 15.811], [3.186, 7.616, 22.997], [1.483, 7.801, 19.305], [0.378, 0.616, 22.941], [4.792, 4.685, 14.405], [1.593, 2.212, 17.086], [6.714, 9.469, 17.336], [8.033, 0.671, 17.787], [2.858, 9.366, 21.186], [8.107, 9.367, 21.189], [5.626, 7.616, 22.95], [5.129, 9.22, 15.096], [9.91, 9.43, 13.662], [6.131, 6.896, 15.234], [9.27, 3.163, 13.914], [3.707, 4.429, 12.227], [0.515, 9.805, 15.396], [2.528, 10.453, 15.039], [5.191, 0.967, 14.805], [1.61, 4.322, 15.718], [6.788, 0.676, 19.354], [3.269, 0.86, 13.24], [7.735, 5.835, 14.036], [2.018, 5.927, 17.59], [7.865, 3.827, 12.659], [0.238, 6.001, 18.868], [9.848, 5.033, 14.076], [8.097, 7.886, 12.66], [2.951, 0.562, 17.44], [4.906, 1.158, 10.155]]}, "notes_on_the_results": {"known_limit": "Where our DFT code holds a lanthanide's 4f shell in the core, it uses pslibrary's PAW files with an added f projector. That projector was set by agreement with VASP, so a repeat in VASP isn't wholly independent. "}, "run_times": ["melt and quench of 2 cells with the learned potential PET-MAD, 64 runs (163 atoms): 2,876 to 5,284 s each on 4 vCPUs (AMD EPYC, Intel Xeon).", "r²SCAN relaxation in our DFT code, 128 runs (163 atoms): 132 to 1,214 s each on 16 vCPUs (AMD EPYC, Intel Xeon).", "HSE06 single point in our DFT code, 4 runs (163 atoms): 536 to 1,090 s each on 16 vCPUs (AMD EPYC, Intel Xeon)."]}